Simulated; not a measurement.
{"formula": "PrP", "space_group": "Fm-3m", "property": "orbital make-up of the electronic states", "method": {"name": "r²SCAN+rVV10, with Löwdin's projections of the states", "program": "our DFT code", "known_error": "In our tests on 61 crystals, our DFT code and VASP agreed within 0.05 eV on a centre and 1 point on a share nine times in ten, but another choice of orbitals often changes a share by 10 to 60% of itself, and typically moves a centre by 0.1 eV, or by 0.3 for an early metal's d and 0.7 for a metal's p."}, "notes": ["Our DFT code projects the states on free atoms' orbitals, made orthogonal by Löwdin's method, and our own script averages over energy, so counts and shares are approximate.", "A shell's centre is the mean energy of the middle 80% of its filled states, over all its element's atoms, and its marks are the means around their 10% and 90% points. Its count includes its share of the bonds, so a formally empty shell has one too.", "Energies are from the Fermi level, and states are counted down to −17 eV. A shell may have gaps between its marks, so its centre is a mean and needn't be a level. Weight in a distant band can pull a mark far out, and the centre too.", "Densities of states are of both spins, and are converged to about 5%, except beside narrow peaks and in dips. Those at the Fermi level are averaged over about 0.1 eV, so beside a steep edge they take in its tail.", "The rest of the states lies in shells that aren't named, such as most elements' outer s, or in no orbital, as between the atoms. Most metals' empty p shells aren't projected on, so their neighbours' counts and shares take in part of that weight.", "The d shell of Pr is wide enough to take in part of the neighbours' states, so its weight in the filled states and at the Fermi level can be too high.", "The remaining notes are on the crystal's structure and ground state.", "Pr is calculated as trivalent, with its 4f electrons held in the core, so their moment and levels are left out. Its PAW file is pslibrary's, regenerated with an added f projector that was set by agreement with VASP."], "values": {"filled_shells": {"Pr 5d": {"electrons_per_atom": 2.0, "centre_eV": null, "lower_mark_eV": null, "upper_mark_eV": -1.0}, "P 3p": {"electrons_per_atom": 3.9, "centre_eV": -1.81, "lower_mark_eV": -2.9, "upper_mark_eV": -0.9}}, "states_at_the_fermi_level_per_eV_per_atom": 0.084, "mean_states_per_eV_per_atom_in_ranges_from_the_fermi_level": {"−1.5 to 0 eV": 0.57, "−0.3 to 0 eV": 0.083, "0 to 0.3 eV": 0.077, "0 to 1.5 eV": 0.18}, "shares_at_the_fermi_level_percent": {"P 3p": 57, "Pr 5d": 40, "the rest": 3}, "states_at_the_fermi_level_per_eV_per_atom_of_its_element": {"Pr 5d": 0.068, "P 3p": 0.096}}, "structure": {"cell": {"a": 5.943}, "sites": [["Pr", "4a", 0, 0, 0], ["P", "4b", 0.5, 0.5, 0.5]], "relaxed_in": "r²SCAN+rVV10", "starting_structure": "a measured one from the Crystallography Open Database"}, "ground_state": {"method": "r²SCAN+rVV10", "program": "our DFT code", "energy_above_hull_meV_per_atom": 0, "magnetic_order_without_4f_moments": "none"}, "notes_on_the_results": {"notes": ["Part of Pr 5d lies far down, among the s bands, which pull its lower mark down to −8.0 eV, and can pull its centre too, which comes out at −2.36 eV, so neither is given as a value.", "Within 1.5 eV of the Fermi level the density of states, per eV and atom and averaged over about 0.1 eV, is highest (1.51) at the lower end of that range. Within 1.5 eV of the Fermi level it is lowest (0.075) at +0.05 eV."]}, "run_times": {"this_property": ["Our DFT code, r²SCAN+rVV10 single point with density of states (2 atoms, 10×10×10 k-mesh, 19×19×19 k-mesh for the density of states): 7 s on 4 vCPUs (AMD EPYC)."]}}